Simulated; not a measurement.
{"formula": "AgNiSbS3", "space_group": "P2_12_12_1", "property": "point defect", "of": {"defect": "F on S's site", "site": ["S", "4a", 0.1638, 0.1246, 0.911]}, "method": {"name": "HSE06 supercell at one k-point, with the atoms held where r²SCAN left them after a search in PBEsol, and corrected for its size", "program": "VASP 6.6.1, with our DFT code for the band gap and the permittivities, and pydefect 0.10.1 for the correction"}, "notes": ["Only the nearest neighbours are listed, so longer bonds may be left out.", "The remaining notes are on the crystal's structure and ground state.", "r²SCAN puts Cu's and Ag's filled d levels too high, so such a compound's gap is typically 0.6 to 1.1 eV too narrow, and can close."], "caution": "Some of these results are doubtful; see the notes after them.", "structure": {"cell": {"a": 5.075, "b": 7.727, "c": 13.024}, "sites": [["Ag", "4a", 0.0277, 0.1283, 0.4399], ["Ni", "4a", 0.018, 0.6125, 0.7445], ["Sb", "4a", -0.0054, 0.1524, 0.1333], ["S", "4a", 0.1638, 0.1246, 0.911], ["S", "4a", 0.1952, 0.3563, 0.7097], ["S", "4a", 0.2126, 0.6047, 0.8942]], "relaxed_in": "r²SCAN", "starting_structure": "a calculated one from the Open Quantum Materials Database"}, "values": {"host_band_gap_eV": 1.72, "stable_charges": [1, 0, -1], "transition_levels": [{"charges": "+1/0", "above_valence_band_eV": 0.72, "below_conduction_band_eV": 1.0}, {"charges": "0/-1", "above_valence_band_eV": 1.52, "below_conduction_band_eV": 0.2}]}, "ground_state": {"method": "r²SCAN", "program": "our DFT code", "energy_above_hull_meV_per_atom": 33, "magnetic_order": "none"}, "notes_on_the_results": {"notes": ["Charges from +1 to −1 were calculated, in a supercell of 96 atoms whose images lie 12.8 Å apart. There, at one mean-value k-point, away from Γ, VASP relaxed 13 defect structures with PBEsol, and then, with r²SCAN, the best at each charge that the defect held. A relaxation stops, often at its first step in the second functional, once it is predicted to gain under 4 meV more in the first or 8 meV in the second, and that gain is counted. One that runs out of steps may have up to 50 meV left. The size correction (after Kumagai and Oba) uses a static permittivity of 15 to 21 by axis. Of three sites it is on the one that is lowest at a charge of +1, by 0.14 and 0.36 eV in PBEsol. Its other charges were started only there, and on another site its levels may differ.", "VASP then ran HSE06 on four of the defect's structures and on the perfect cell, with the atoms held. Those are the states that were stable in r²SCAN or might become so, and the hybrid hasn't tested any other charge. The valence-band top is the perfect cell's highest level, moved by r²SCAN's step from its k-point to the true top, and the gap of 1.7 eV is HSE06's by our DFT code. These values leave out spin–orbit coupling, which narrows the ground state's gap by 0.02 eV.", "As the Fermi level rises through the gap, the defect's charge goes from +1 to 0, then −1. (+1/0) lies 0.72 eV above the valence-band top and 1.00 eV below the conduction-band bottom. (0/−1) lies 1.52 eV above the valence-band top and 0.20 eV below the conduction-band bottom.", "Counting from the valence-band top, the study from r²SCAN's energies, in the same gap, has (+1/0) at 0.95 eV; (0/−1) at 1.06 eV.", "At a charge of +1, it has 1 Ni at 2.02 Å and 1 Sb at 2.10 Å, where S had 1 Ni at 2.23 Å, 1 Sb at 2.47 Å and 1 Ag at 2.53 Å (of which 1 Ag is now 3.21 Å away), and lies 0.7 Å off the site. At a charge of 0, with one unpaired electron and 87% of the atoms' spin on one Ni, it has 1 Sb at 2.07 Å and 1 Ni at 2.10 Å, where S had 1 Ni at 2.23 Å, 1 Sb at 2.47 Å and 1 Ag at 2.53 Å (of which 1 Ag is now 3.05 Å away), and lies 0.7 Å off the site. At a charge of −1, it has 2 Sb at 2.15 to 2.30 Å, where S had 1 Ni at 2.23 Å, 1 Sb at 2.47 Å and 1 Ag at 2.53 Å (of which 1 Ag is now 3.56 Å away and 1 Ni is now 3.35 Å away), and lies 1.0 Å off the site, and one Sb atom has moved 1.1 Å towards the defect's site.", "At a charge of 0, HSE06 leaves a force of 0.7 eV/Å, net of any in the perfect cell, on an atom, so that state might gain up to some tenths of an eV by relaxing."], "on_the_method": {"known_error": "Twenty donors' levels were 0.13 eV from measured ones on average, but the eight deeper than 0.1 eV were 0.3 off and the worst 1.2."}}, "run_times": {"this_property": ["Our DFT code, r²SCAN single point (24 atoms, 24 k-points): 36 s on 4 vCPUs (Intel Xeon).", "Our DFT code, HSE06 single point with band energies (24 atoms, 30 k-points, bands at 7 k-points): 3.8 min on 32 vCPUs (AMD EPYC).", "Our DFT code, r²SCAN single point with band energies (24 atoms, 48 k-points, bands at 4 k-points): 69 s on 4 vCPUs (Intel Xeon).", "Our DFT code, r²SCAN DFPT Γ-point phonons, permittivity and Born charges with their ground state (24 atoms, 80 k-points, further k-points of its own for the field's response): 9.6 min on 16 vCPUs (Intel Xeon).", "pydefect, finite-size charge corrections, 17 runs: 2 to 3 s each on 4 vCPUs, summing to 39 s.", "Its runs, timed or not, include those on the perfect crystal, and the semilocal search for the defect's structures."]}}